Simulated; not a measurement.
{"formula": "CoNbO4", "space_group": "C2/m", "property": "point defect", "of": {"defect": "interstitial O"}, "method": {"name": "r²SCAN supercell at one k-point, searched from several starting structures in PBEsol, corrected for its size, and set against HSE06's band edges", "program": "VASP 6.6.1, with our DFT code for the band edges and the permittivity, and pydefect 0.10.1 for the correction"}, "notes": ["Charges from 0 to −2 were calculated, in a supercell of 96 atoms whose images lie 10.0 Å apart. There, at one mean-value k-point, away from Γ, VASP relaxed seven defect structures with PBEsol, and then, with r²SCAN, the best at each charge that the defect held. A relaxation stops, often at its first step in the second functional, once it is predicted to gain under 4 meV more in the first or 8 meV in the second, and that gain is counted. One that runs out of steps may have up to 50 meV left. The size correction (after Kumagai and Oba) uses a static permittivity of 8.9 to 18.2 by axis.", "The remaining notes are on the crystal's structure and ground state.", "The gap in r²SCAN is typically 20 to 30% too narrow, by our tests."], "caution": "Some of these results are doubtful; see the notes after them.", "values": {"host_band_gap_eV": 3.37, "stable_charges": [0, -2], "further_charges_may_be_stable": true, "transition_levels": [{"charges": "0/-2", "above_valence_band_eV": 2.3, "below_conduction_band_eV": 1.07}], "formation_energy_with_fermi_level_at_valence_band_top_eV": {"0": 2.19, "-2": 6.78}, "formation_energy_with_fermi_level_in_mid_gap_eV": 2.19, "growth_for_these_energies": {"chemical_potentials_from_elements_at_0_K_eV": {"O": -0.78}, "in_equilibrium_with": ["the phases into which the crystal would decompose, in its place", "solid Co₂O₃ (structure by analogy)", "solid Co₃O₄ from the Materials Project"]}}, "structure": {"cell": {"a": 12.076, "b": 3.794, "c": 6.447, "beta": 107.84}, "sites": [["Co", "4i", 0.2047, 0, 0.3278], ["Nb", "4i", 0.1048, 0, 0.7371], ["O", "4i", 0.0571, 0, 0.3623], ["O", "4i", 0.1438, 0, 0.0272], ["O", "4i", 0.2635, 0, 0.6384], ["O", "4i", 0.3582, 0, 0.3021]], "relaxed_in": "r²SCAN", "starting_structure": "a measured one from the Crystallography Open Database"}, "ground_state": {"method": "r²SCAN", "program": "our DFT code", "energy_above_hull_meV_per_atom": 38, "magnetic_order": "none"}, "notes_on_the_results": {"notes": ["Aligned by the mean electrostatic potential, HSE06's valence-band top lies 1.46 eV below r²SCAN's, and its conduction-band bottom 0.80 eV above r²SCAN's, whose gap is 1.11 eV with the supercell's settings. Unless it is said below, a deep level stays put while those edges move, so its depth changes by that edge's shift.", "The level (0/−2) is where those two charges cross, but the charge −1 may be stable between them, since not every starting structure settled in the search for a distortion that traps its hole. The charge of 0 may not be stable at all, since the state at a charge of −1 may lie lower.", "At a charge of −2, it has 2 Nb at 2.01 Å and 1 O at 2.23 Å. At a charge of 0, it has 1 O at 1.50 Å.", "By these energies the crystal can't form from O₂ at 1000 K and 1 bar (−1.10 eV for O), so, of the growths that its competing phases allow, the one that needs the least of that gas is taken, whether or not it is the best. These energies put the crystal 38 meV per atom above its competing phases of other formulas, so it is taken as level with them, which narrows the chemical potentials' range or fixes them. From its element at 0 K, whatever else that would form, it costs 0.78 eV less.", "No run was made at a positive charge, since the search stops where PBEsol shows no level of the defect's own for more holes, so such a state isn't ruled out. Not every starting structure settled in the search for a distortion that traps a hole at a charge of −2, so a lower state at a charge of −1 may have been missed.", "These further numbers aren't settled. At a charge of −1 the search for a trapped hole found one that is bound by 1.07 eV, but its level reached the gap's other edge, where this method can't follow it. The distortion that traps the hole costs 0.48 eV, so that its light would peak at 1.81 eV. With a calculated band mass of 1.3 free-electron masses, a hydrogen-like model would bind the hole at a charge of −1 by roughly 0.49 eV, though it doesn't hold for so tight an orbit.", "Only its likeliest places were calculated, so a lower one may have been missed. Only the nearest neighbours are listed, so longer bonds may be left out. The host's Co may turn high-spin beside a defect, which wasn't sought, so lower states may have been missed. HSE06 may make the gap of a non-magnetic compound of Co far too wide, as it does pyrite's by over 1 eV, so levels may lie nearer one edge or both than is given. The edges' error also passes into the formation energies of charged states, and of those with a shallow or localised carrier.", "The remaining notes are on the crystal's structure and ground state.", "Learned potentials relaxed some other structures of this formula and put them higher, and DFT didn't calculate them, so one may still be lower."], "on_the_method": {"known_error": "This sort of defect wasn't checked systematically, but donors' levels deeper than 0.1 eV were 0.4 eV from measured ones on average, and anion vacancies' 0.6 eV; formation energies were 0.5 eV off for Schottky and Frenkel pairs, nearly all in halides, and a like calculation of neutral oxygen vacancies was 0.8 eV off."}}, "run_times": {"this_property": ["Our DFT code, r²SCAN single point (12 atoms, 72 k-points): 6 s on 4 vCPUs (AMD EPYC).", "Our DFT code, HSE06 single point with band energies (12 atoms, 135 k-points, bands at 4 k-points): 2.2 min on 16 vCPUs (AMD EPYC).", "Our DFT code, r²SCAN single point with band energies (12 atoms, 128 k-points, bands at 4 k-points): 12 s on 4 vCPUs (AMD EPYC).", "Our DFT code, r²SCAN DFPT Γ-point phonons, permittivity and Born charges with their ground state (12 atoms, 160 k-points, further k-points of its own for the field's response): 1.7 min on 16 vCPUs (AMD EPYC).", "pydefect, finite-size charge corrections, 11 runs: 2 to 6 s each on 4 vCPUs, summing to 34 s.", "Its runs, timed or not, include those on the perfect crystal, and any on an element, but not those behind its hull of competing phases."]}}